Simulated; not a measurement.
{"formula": "La2S3", "space_group": "Pnma", "property": "relaxed structure and ground state", "method": {"name": "rVV10", "program": "VASP 6.6.1", "in_general": "The crystal is relaxed with density functional theory in VASP, a plane-wave PAW code, using rVV10, a nonlocal van der Waals functional, with spin. DFT starts from a learned potential's guess (PET-MAD or PET-OMat) where that lies near the starting structure, and from the starting structure too where the guess goes far. A few collinear magnetic orders are tried wherever a moment survives, and the relaxation keeps the starting symmetry unless such an order lowers it. All this is at 0 K, for perfectly ordered crystals, without zero-point energy, spin–orbit coupling or a Hubbard U. VASP gives the energies, forces and stresses, and our own optimiser moves the atoms and the cell, with the stress corrected for the finite cutoff."}, "values": {"volume_Å3_per_atom": 25.64, "density_g_per_cm3": 4.84, "formation_energy_eV_per_atom": -2.306, "band_gap_eV": 1.04, "least_direct_gap_eV": 1.04, "magnetic_order": "none"}, "structure": {"cell": {"a": 7.668, "b": 4.182, "c": 15.993}, "sites": [["La", "4c", 0.1455, 0.25, 0.2046], ["La", "4c", 0.2649, 0.25, 0.9559], ["S", "4c", 0.0107, 0.25, 0.3905], ["S", "4c", 0.1459, 0.25, 0.7803], ["S", "4c", 0.3715, 0.25, 0.567]], "relaxed_in": "rVV10", "starting_structure": "a measured one from the Crystallography Open Database", "before_relaxation": {"space_group": "Pnma", "cell": {"a": 7.66, "b": 4.22, "c": 15.95}, "sites": [["La", "4c", 0.146, 0.25, 0.204], ["La", "4c", 0.265, 0.25, 0.955], ["S", "4c", 0.009, 0.25, 0.391], ["S", "4c", 0.144, 0.25, 0.779], ["S", "4c", 0.371, 0.25, 0.566]]}}, "measured": ["Measured at an unlisted temperature: a = 7.660 Å, b = 4.220 Å and c = 15.950 Å (Materials Research Bulletin 4, 227, 1969; COD 1527122). The relaxed volume is 0.5% smaller. In the measured cell, the relaxed fractional coordinates put every atom within 0.03 Å of its measured place."], "notes_on_the_results": {"notes": ["Relaxed La₂S₃: space group Pnma, 20 atoms in the primitive cell, 25.64 Å³ per atom, 4.84 g/cm³", "Neighbours: La1 has 8 S at 2.90 to 3.19 Å. La2 has 7 S at 2.90 to 3.10 Å. S1 has 5 La at 2.90 to 3.19 Å. S2 has 5 La (2 at 2.90, 1 at 2.95 and 2 at 3.07 Å). S3 has 5 La (2 at 2.94 and 3 at 3.04 Å).", "Formation energy: −2.306 eV per atom, from double hcp La (space group P6_3/mmc) and orthorhombic S₈ (space group Fddd).", "Magnetism: no moments survive from a start with parallel spins.", "Band gap (rVV10): 1.04 eV, direct, at Γ."]}, "run_times": {"this_calculation": ["VASP, rVV10 single point, 2 runs (20 atoms): 3.5 min (40 k-points) and 4.3 min (12 k-points, spin-polarised, light settings) on 32 vCPUs (AMD EPYC).", "The learned potential PET-OMat, finite-difference Hessian to precondition DFT's relaxation (20 atoms): 11 s on 4 vCPUs (AMD EPYC).", "VASP, rVV10 relaxation (20 atoms, 12 k-points, 5 steps): 6.1 min on 32 vCPUs (AMD EPYC).", "VASP, rVV10 single point with band energies (20 atoms, 16 k-points, bands at 59 k-points): 7.6 min on 32 vCPUs (AMD EPYC).", "Together these used 11 vCPU-hours."]}}